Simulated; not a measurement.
{"formula": "HoSF", "space_group": "P4/nmm", "property": "infrared spectrum", "method": {"name": "r²SCAN, from the harmonic vibrations at Γ and the Born charges", "program": "our DFT code", "known_error": "In our tests of r²SCAN on 200 measured infrared and Raman lines of 41 crystals, half of the frequencies were within 1.6% and nine in ten within 7%, soft ones worst, but no intensity was compared with a measurement; none of those tests used our PAW files with 4f in the core."}, "notes": ["By symmetry, the optical modes are 2A1g + B1g + 3Eg, seen in Raman spectra alone; and 2A2u + 2Eu, seen in infrared spectra alone.", "Only a few kinds of bond are examined in naming a mode's motion, so it may also stretch others.", "The lines are at their harmonic, transverse frequencies. Stability away from Γ wasn't calculated. Intensities are areas, averaged over directions and for a mole of the formula as it's written. A relative one has the largest as 100, and is null where symmetry forbids the line. Brackets give the direction of the field that is absorbed. Only the main shares of the kinetic energy are given.", "The remaining notes are on the crystal's structure and ground state.", "Ho is calculated as trivalent, with its 4f electrons held in the core, so their moment and levels are left out. Its PAW file is pslibrary's, regenerated with an added f projector that was set by agreement with VASP.", "The gap in r²SCAN is typically 20 to 30% too narrow, by our tests."], "caution": "The crystal's structure or ground state is in some doubt; see the notes after the results.", "structure": {"origin_choice": 2, "cell": {"a": 3.743, "c": 6.776}, "sites": [["Ho", "2c", 0.25, 0.25, 0.226], ["S", "2c", 0.25, 0.25, 0.6453], ["F", "2a", 0.75, 0.25, 0]], "relaxed_in": "r²SCAN", "starting_structure": "a measured one from the Crystallography Open Database"}, "values": {"infrared_active_lines": 4, "strongest_line_cm-1": 198, "its_intensity_km_per_mol": 537, "total_intensity_km_per_mol": 1212, "highest_polar_longitudinal_frequency_cm-1": 430, "lines": [{"frequency_cm-1": 87, "symmetry": "Eg", "relative_intensity": null, "raman_active": true, "kinetic_energy": "Ho 96%"}, {"frequency_cm-1": 159, "symmetry": "A1g", "relative_intensity": null, "raman_active": true, "kinetic_energy": "Ho 99%"}, {"frequency_cm-1": 197, "symmetry": "A2u (∥ c)", "relative_intensity": 62, "raman_active": false, "kinetic_energy": "S 52%, F 24%, Ho 24%"}, {"frequency_cm-1": 198, "symmetry": "Eu (⊥ c)", "relative_intensity": 100, "raman_active": false, "kinetic_energy": "F 75%, Ho 17%", "motion": "stretches Ho–F"}, {"frequency_cm-1": 223, "symmetry": "Eu (⊥ c)", "relative_intensity": 48, "raman_active": false, "kinetic_energy": "S 78%, F 16%"}, {"frequency_cm-1": 271, "symmetry": "Eg", "relative_intensity": null, "raman_active": true, "kinetic_energy": "S 94%"}, {"frequency_cm-1": 280, "symmetry": "B1g", "relative_intensity": null, "raman_active": true, "kinetic_energy": "F 100%", "motion": "stretches Ho–F"}, {"frequency_cm-1": 294, "symmetry": "A1g", "relative_intensity": null, "raman_active": true, "kinetic_energy": "S 99%"}, {"frequency_cm-1": 340, "symmetry": "Eg", "relative_intensity": null, "raman_active": true, "kinetic_energy": "F 98%", "motion": "stretches Ho–F"}, {"frequency_cm-1": 376, "symmetry": "A2u (∥ c)", "relative_intensity": 16, "raman_active": false, "kinetic_energy": "F 67%, S 33%", "motion": "stretches Ho–F"}]}, "ground_state": {"method": "r²SCAN", "program": "our DFT code", "energy_above_hull_meV_per_atom": 0, "magnetic_order_without_4f_moments": "none"}, "notes_on_the_results": {"notes": ["The Born charges, as means over directions and each element's atoms, are 3.90 for Ho, −2.22 for S and −1.67 for F. A line's dipole needn't follow from the mean Born charges, since their principal values run from −2.63 to −1.42 for S and from −2.31 to −1.35 for F.", "The remaining notes are on the crystal's structure and ground state.", "Learned potentials relaxed some other structures of this formula and put them higher, and DFT didn't calculate them, so one may still be lower."]}, "run_times": {"this_property": ["Our DFT code, r²SCAN DFPT Γ-point phonons, permittivity and Born charges with their ground state (6 atoms, 150 k-points, 600-point k-mesh for the field's response in a reduced basis, 1,568-point k-mesh for the sum of the electric susceptibility): 94 s on 4 vCPUs (AMD EPYC)."]}}